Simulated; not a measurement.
{"formula": "VCrCoSi", "space_group": "F-43m", "property": "magnetic ground state among collinear orders", "method": {"name": "r²SCAN", "program": "dft", "known_error": "On metals of V to Ni other than oxides and halides in our tests, it told rightly whether a magnet has a net moment or is an antiferromagnet in 82 of 96, made strong magnets' net moments 14% too large on average, and gave moments to 13 of 22 that have no magnetic order. Its competing phases and elements may have used any of our builds. Put on one zero, their energies agreed within 0.13 meV per atom in nine of ten, but about one magnetic run in fifty ended in another state."}, "notes": ["r²SCAN puts the magnetic metals Cr, Fe and Co too low in energy beside many of their compounds, so one that has been made can seem unstable, most of all where that element is among its competing phases."], "caution": "Some of these results are doubtful; see the notes after them.", "structure": {"cell": {"a": 5.644}, "sites": [["V", "4a", 0, 0, 0], ["Cr", "4c", 0.25, 0.25, 0.25], ["Co", "4d", 0.75, 0.75, 0.75], ["Si", "4b", 0.5, 0.5, 0.5]], "relaxed_in": "r²SCAN", "starting_structure": "a calculated one from the Open Quantum Materials Database"}, "values": {"magnetic_order": "none", "kind_of_order_is_decided_in_this_method": true, "net_moment_μB_per_formula_unit": 0.0}, "ground_state": {"method": "r²SCAN", "program": "dft", "energy_above_hull_meV_per_atom": 88}, "notes_on_the_results": {"notes": ["No lower state came from starting with parallel or opposed spins.", "The ground state's bands, in r²SCAN, touch or overlap only slightly, and that functional can close a real gap."]}}